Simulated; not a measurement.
{"formula": "Cu2Zn6Al", "space_group": "C2/m", "property": "electric field gradients and quadrupole couplings", "method": {"name": "r²SCAN", "program": "dft", "known_error": "In our tests on 74 crystals, 83 quadrupole couplings of various elements lay typically 10% from the measured ones, and within 25% four times in five, though small ones can be far off."}, "notes": ["The gradients are for atoms at rest. Vzz is the tensor's principal value of largest size. A coupling is the size of eQVzz/h, for the isotope's tabulated quadrupole moment Q (Stone, IAEA, INDC(NDS)-0833, 2021). A site's number counts its element's sites in the structure's order."], "caution": "Some of these results are doubtful; see the notes after them.", "values": {"sites": {"Cu": {"Vzz_1e21_V_per_m2": -1.13, "asymmetry": 0.39, "Vzz_axis": "along b (towards a neighbouring Cu)", "isotope": "63Cu", "quadrupole_coupling_size_MHz": 6.03, "highest_NQR_line_MHz": 3.09}, "Zn1": {"Vzz_1e21_V_per_m2": -0.64, "asymmetry": 0.26, "isotope": "67Zn", "quadrupole_coupling_size_MHz": 1.89, "highest_NQR_line_MHz": 0.558}, "Zn2": {"Vzz_1e21_V_per_m2": 1.87, "asymmetry": 0.93, "isotope": "67Zn", "quadrupole_coupling_size_MHz": 5.51, "highest_NQR_line_MHz": 1.47}, "Zn3": {"Vzz_1e21_V_per_m2": -0.24, "asymmetry": 0.96, "isotope": "67Zn", "quadrupole_coupling_size_MHz": 0.697, "highest_NQR_line_MHz": 0.186}, "Al": {"Vzz_1e21_V_per_m2": 2.06, "asymmetry": 0.4, "isotope": "27Al", "quadrupole_coupling_size_MHz": 7.29, "highest_NQR_line_MHz": 2.13}}}, "structure": {"cell": {"a": 11.685, "b": 2.682, "c": 8.106, "beta": 106.32}, "sites": [["Cu", "4i", 0.3373, 0, 0.7843], ["Zn", "4i", 0.0063, 0, 0.3356], ["Zn", "4i", 0.3274, 0, 0.4393], ["Zn", "4i", 0.3287, 0, 0.1166], ["Al", "2a", 0, 0, 0]], "relaxed_in": "r²SCAN", "starting_structure": "a calculated one from the Alexandria database"}, "ground_state": {"method": "r²SCAN", "program": "dft", "energy_above_hull_meV_per_atom": 72, "magnetic_order": "none"}, "notes_on_the_results": {"notes": ["At Cu, a coarser mesh of k-points changes the gradient by 7%.", "By Löwdin's projections, Cu's d orbitals hold 9.79 electrons, and dxy + dx²−y² − (dxz + dyz)/2 − dz² is 0.00, with z along the axis of Vzz. These counts move charge from anions to cations, so they compare only between sites with like neighbours, and to about 0.03 electron. A positive imbalance makes Vzz more positive, but uneven p orbitals, which aren't counted, often outweigh it.", "At Zn1, Zn2, Zn3 and Al, a coarser mesh of k-points may change the gradient by up to a quarter, or by 0.04 × 10²¹ V/m² where it is small.", "Where the asymmetry is near 1, Vzz's sign and axis say little."]}, "run_times": {"this_property": ["r²SCAN single point with electric field gradients, 2 runs (9 atoms): 18 s (1,620 k-points) and 44 s (3,240 k-points) on 16 vCPUs (AMD EPYC).", "r²SCAN single point (9 atoms, 800 k-points): 14 s on 16 vCPUs (AMD EPYC).", "Together these used 20 vCPU-minutes."]}}